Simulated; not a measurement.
{"formula": "Ba2BrCl3", "space_group": "P-4m2", "property": "orbital make-up of the electronic states", "method": {"name": "r²SCAN+rVV10, with Löwdin's projections of the states", "program": "our DFT code", "known_error": "In our tests on 61 crystals, our DFT code and VASP agreed within 0.05 eV on a centre and 1 point on a share nine times in ten, but another choice of orbitals often changes a share by 10 to 60% of itself, and typically moves a centre by 0.1 eV, or by 0.3 for an early metal's d and 0.7 for a metal's p."}, "notes": ["Our DFT code projects the states on free atoms' orbitals, made orthogonal by Löwdin's method, and our own script averages over energy, so counts and shares are approximate.", "A shell's centre is the mean energy of the middle 80% of its filled states, over all its element's atoms, and its marks are the means around their 10% and 90% points. Its count includes its share of the bonds, so a formally empty shell has one too.", "Energies are from the valence-band top, and states are counted down to −17 eV. A shell may have gaps between its marks, so its centre is a mean and needn't be a level. Weight in a distant band can pull a mark far out, and the centre too.", "The shares of the highest filled and the lowest empty state are means over any states that are degenerate with them. Those within 0.3 eV can differ, since a flatter band nearby can outweigh that state.", "The rest of the states lies in shells that aren't named, such as most elements' outer s, or in no orbital, as between the atoms. Most metals' empty p shells aren't projected on, so their neighbours' counts and shares take in part of that weight.", "The empty d shell of Ba is projected on for the shares, and not for the counts.", "The d shell of Ba is wide enough to take in part of the neighbours' states, so its weight in the filled states can be too high.", "These states are calculated without spin–orbit coupling, which would split Ba 5p and Br 4p.", "The remaining notes are on the crystal's structure and ground state.", "The gap of a halide in r²SCAN+rVV10 is typically 25 to 35% too narrow, by our tests."], "structure": {"cell": {"a": 5.224, "c": 7.391}, "sites": [["Ba", "2g", 0, 0.5, 0.2574], ["Br", "1a", 0, 0, 0], ["Cl", "1b", 0.5, 0.5, 0], ["Cl", "1c", 0.5, 0.5, 0.5], ["Cl", "1d", 0, 0, 0.5]], "relaxed_in": "r²SCAN+rVV10", "starting_structure": "a calculated one from the Open Quantum Materials Database"}, "values": {"filled_shells": {"Ba 5p": {"electrons_per_atom": 6.0, "centre_eV": -10.65, "lower_mark_eV": -11.0, "upper_mark_eV": -10.4}, "Br 4p": {"electrons_per_atom": 5.8, "centre_eV": -0.84, "lower_mark_eV": -1.8, "upper_mark_eV": -0.2}, "Cl 3p": {"electrons_per_atom": 5.8, "centre_eV": -1.25, "lower_mark_eV": -1.9, "upper_mark_eV": -0.4}}, "shares_within_0.3_eV_of_the_valence_band_top_percent": {"Br 4p": 52, "Cl 3p": 43, "Ba 5d": 3, "the rest": 1}, "shares_within_0.3_eV_of_the_conduction_band_bottom_percent": {"Ba 5d": 77, "Cl 3p": 6, "Br 4p": 2, "the rest": 15}, "shares_of_the_highest_filled_state_percent": {"Br 4p": 49, "Cl 3p": 48, "Ba 5d": 2, "the rest": 1}, "shares_of_the_lowest_empty_state_percent": {"Ba 5d": 79, "Cl 3p": 6, "Br 4p": 2, "the rest": 13}}, "ground_state": {"method": "r²SCAN+rVV10", "program": "our DFT code", "energy_above_hull_meV_per_atom": 46, "magnetic_order": "none"}, "notes_on_the_results": {"notes": ["The highest energy at which Ba 5p holds most of the states is −10.14 eV, and the next band begins 7.75 eV above that."]}, "run_times": {"this_property": ["Our DFT code, r²SCAN+rVV10 single point with density of states, 2 runs (6 atoms, 100 k-points, 968-point k-mesh for the density of states): 11 to 13 s each on 16 vCPUs.", "Of these, the runs added for the analysis of the shells (methods run: r²SCAN+rVV10) used 3.5 vCPU-minutes.", "Of these, the runs added for the analysis of the band edges (methods run: r²SCAN+rVV10) used 2.9 vCPU-minutes.", "A calculation may also rest on runs that weren't added for it."]}}